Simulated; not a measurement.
{"formula": "CaAl4O7", "space_group": "C2/c", "property": "relaxed structure and ground state", "method": {"name": "vdW-DF-cx", "program": "VASP 6.6.1", "in_general": "The crystal is relaxed with density functional theory in VASP, a plane-wave PAW code, using vdW-DF-cx, a nonlocal van der Waals functional, with spin. DFT starts from a learned potential's guess (PET-MAD or PET-OMat) where that lies near the starting structure, and from the starting structure too where the guess goes far. A few collinear magnetic orders are tried wherever a moment survives, and the relaxation keeps the starting symmetry unless such an order lowers it. All this is at 0 K, for perfectly ordered crystals, without zero-point energy, spin–orbit coupling or a Hubbard U. VASP gives the energies, forces and stresses, and our own optimiser moves the atoms and the cell, with the stress corrected for the finite cutoff."}, "values": {"volume_Å3_per_atom": 12.52, "density_g_per_cm3": 2.87, "formation_energy_eV_per_atom": -3.144, "band_gap_eV": 4.17, "least_direct_gap_eV": 4.17, "magnetic_order": "none"}, "structure": {"cell": {"a": 12.872, "b": 8.914, "c": 5.457, "beta": 106.37}, "sites": [["Ca", "4e", 0, 0.1958, 0.25], ["Al", "8f", 0.1201, 0.4401, 0.7397], ["Al", "8f", 0.1626, 0.0862, 0.8064], ["O", "4e", 0, 0.4667, 0.25], ["O", "8f", 0.115, 0.0565, 0.0751], ["O", "8f", 0.118, 0.2538, 0.6445], ["O", "8f", 0.1928, 0.4419, 0.0777]], "relaxed_in": "vdW-DF-cx", "starting_structure": "a measured one from the Crystallography Open Database", "before_relaxation": {"space_group": "C2/c", "cell": {"a": 12.886, "b": 8.883, "c": 5.442, "beta": 106.9}, "sites": [["Ca", "4e", 0, 0.1894, 0.25], ["Al", "8f", 0.1212, 0.4414, 0.7419], ["Al", "8f", 0.163, 0.0854, 0.8076], ["O", "4e", 0, 0.4714, 0.25], ["O", "8f", 0.1155, 0.0514, 0.0653], ["O", "8f", 0.1183, 0.2535, 0.6483], ["O", "8f", 0.1952, 0.443, 0.0829]]}}, "measured": ["Measured at 295 K: a = 12.886 Å, b = 8.883 Å, c = 5.442 Å and β = 106.90° (Personal communication to COD, 2012; COD 3500014). The relaxed volume is 0.8% larger. In the measured cell, the relaxed fractional coordinates put every atom within 0.08 Å of its measured place."], "notes_on_the_results": {"notes": ["Relaxed CaAl₄O₇: space group C2/c, 24 atoms in the primitive cell, 12.52 Å³ per atom, 2.87 g/cm³", "Neighbours: Ca has 7 O (5 at 2.32 to 2.42 and 2 at 2.99 Å). Al1 and Al2 have 4 O at 1.74 to 1.82 Å [AlO₄ tetrahedron, angles 100 to 121°]. O1 and O3 have 2 Al at 1.74 to 1.77 Å (124 to 134° apart) and 1 Ca at 2.32 to 2.42 Å. O2 has 2 Al at 1.76 and 1.77 Å (125° apart) and 2 Ca at 2.33 and 2.99 Å. O4 has 3 Al (1 at 1.80, 1 at 1.81 and 1 at 1.82 Å). The shortest Al–Al distance is 2.93 Å and Ca–Al 3.23 Å.", "Formation energy: −3.144 eV per atom, from fcc Ca (space group Fm-3m), fcc Al (space group Fm-3m) and O₂ molecules.", "Magnetism: no moments survive from a start with parallel spins.", "Band gap (vdW-DF-cx): 4.17 eV, direct, at Γ."]}, "run_times": {"this_calculation": ["VASP, vdW-DF-cx single point, 2 runs (24 atoms): 77 s (24 k-points, spin-polarised, light settings) and 77 s (75 k-points) on 32 vCPUs.", "The learned potential PET-OMat, finite-difference Hessian to precondition DFT's relaxation (24 atoms): 17 s on 4 vCPUs (Intel Xeon).", "VASP, vdW-DF-cx relaxation (24 atoms, 24 k-points, 3 steps): 1.8 min on 32 vCPUs (Intel Xeon).", "VASP, vdW-DF-cx single point with band energies (24 atoms, 36 k-points, bands at 83 k-points): 2.2 min on 32 vCPUs (Intel Xeon).", "Together these used 3.5 vCPU-hours."]}}